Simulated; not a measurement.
{"formula": "CaB2N2H10", "space_group": "C2", "property": "electric field gradients and quadrupole couplings", "method": {"name": "r²SCAN+rVV10", "program": "dft", "known_error": "In our tests on 74 crystals, 83 quadrupole couplings of various elements lay typically 10% from the measured ones, and within 25% four times in five, though small ones can be far off."}, "notes": ["The gradients are for atoms at rest. Vzz is the tensor's principal value of largest size. A coupling is the size of eQVzz/h, for the isotope's tabulated quadrupole moment Q (Stone, IAEA, INDC(NDS)-0833, 2021). A site's number counts its element's sites in the structure's order.", "Our tests had no ²H, and no ¹⁴N in a molecule. Where water or a CH₃, NH₃ or NH₄ group turns, a measured coupling is an average, and can be far smaller.", "The remaining notes are on the crystal's structure and ground state.", "The gap in r²SCAN+rVV10 is typically 20 to 30% too narrow, by our tests."], "structure": {"cell": {"a": 9.037, "b": 4.201, "c": 6.316, "beta": 93.45}, "sites": [["Ca", "2a", 0, 0, 0], ["B", "4c", 0.1713, 0.5087, 0.2168], ["N", "4c", 0.1679, 0.098, 0.7147], ["H", "4c", 0.0746, 0.6628, 0.3026], ["H", "4c", 0.1356, -0.0133, 0.5767], ["H", "4c", 0.1515, 0.2281, 0.2593], ["H", "4c", 0.1474, 0.5388, 0.0211], ["H", "4c", 0.1569, 0.3338, 0.6812]], "relaxed_in": "r²SCAN+rVV10", "starting_structure": "a calculated one from the Materials Project"}, "values": {"sites": {"Ca": {"Vzz_1e21_V_per_m2": -5.2, "asymmetry": 0.09, "isotope": "43Ca", "quadrupole_coupling_size_MHz": 5.13, "highest_NQR_line_MHz": 1.1}, "B": {"Vzz_1e21_V_per_m2": -0.27, "asymmetry": 0.39, "Vzz_axis": "at 33° to the line to its nearest atom, an H", "isotope": "11B", "quadrupole_coupling_size_MHz": 0.266, "highest_NQR_line_MHz": 0.136}, "N": {"Vzz_1e21_V_per_m2": -7.08, "asymmetry": 0.36, "isotope": "14N", "quadrupole_coupling_size_MHz": 3.5, "highest_NQR_line_MHz": 2.94}, "H1": {"Vzz_1e21_V_per_m2": 1.62, "asymmetry": 0.07, "isotope": "2H", "quadrupole_coupling_size_MHz": 0.112, "highest_NQR_line_MHz": 0.086}, "H2": {"Vzz_1e21_V_per_m2": 3.67, "asymmetry": 0.1, "isotope": "2H", "quadrupole_coupling_size_MHz": 0.253, "highest_NQR_line_MHz": 0.197}, "H3": {"Vzz_1e21_V_per_m2": 1.77, "asymmetry": 0.18, "isotope": "2H", "quadrupole_coupling_size_MHz": 0.122, "highest_NQR_line_MHz": 0.097}, "H4": {"Vzz_1e21_V_per_m2": 1.53, "asymmetry": 0.06, "isotope": "2H", "quadrupole_coupling_size_MHz": 0.106, "highest_NQR_line_MHz": 0.081}, "H5": {"Vzz_1e21_V_per_m2": 3.68, "asymmetry": 0.09, "isotope": "2H", "quadrupole_coupling_size_MHz": 0.254, "highest_NQR_line_MHz": 0.197}}}, "ground_state": {"method": "r²SCAN+rVV10", "program": "dft", "energy_above_hull_meV_per_atom": 37, "magnetic_order": "none"}, "notes_on_the_results": {"notes": ["By Löwdin's projections, B's p orbital along the axis of Vzz holds 0.92 electrons, and the two across it 0.80 each on average. These counts move charge from anions to cations, so they compare only between sites with like neighbours, and to about 0.03 electron. In our tests an imbalance of under 0.2 electron followed the gradient poorly."]}, "run_times": {"this_property": ["r²SCAN+rVV10 single point with electric field gradients (15 atoms, 320 k-points): 8 s on 16 vCPUs (AMD EPYC).", "r²SCAN+rVV10 single point (15 atoms, 320 k-points): 8 s on 16 vCPUs (AMD EPYC).", "Together these used 4.3 vCPU-minutes."]}}